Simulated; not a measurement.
{"formula": "Sr2CrVO6", "space_group": "Fm-3m", "property": "shifts of the vibrations at Γ with pressure", "method": {"name": "harmonic modes at Γ, from force constants by displacements in r²SCAN+U, in cells with 2% less and more volume, with the shape and atoms relaxed, in the same magnetic order", "program": "The DFT code, with our own scripts for the modes and their slopes", "known_error": "We haven't tested a magnet's slopes against measurement, but in 14 insulators without moments, half of 62 measured slopes, all under 10 cm⁻¹ per GPa, were met within 0.4."}, "notes": ["A Grüneisen parameter is −d ln ν/d ln V, and a slope is that times the frequency over the bulk modulus, both at zero pressure and 0 K.", "In our tests, two codes' Grüneisen parameters differed by up to 0.15 for lines above 170 cm⁻¹, and mostly by up to 0.4 for those from 90 to 150, and none under 90 was compared. For a line near 90 cm⁻¹ that pressure softens fast, they were −5.9 and −4.4.", "Polar modes are taken at their transverse frequencies.", "The magnetic order lowers the symmetry, and so splits some lines. Their means are given.", "The remaining notes are on the crystal's structure and ground state.", "In our tests on oxides, the gap in r²SCAN with a U missed measured ones by 0.5 eV on average, and was about as often too wide as too narrow.", "r²SCAN+U can choose the wrong magnetic order, or give one to a crystal that really has none."], "structure": {"cell": {"a": 7.679}, "sites": [["Sr", "8c", 0.25, 0.25, 0.25], ["Cr", "4a", 0, 0, 0], ["V", "4b", 0.5, 0.5, 0.5], ["O", "24e", 0.2556, 0, 0]], "relaxed_in": "r²SCAN+U (U = 1 eV on Cr and 1 eV on V)", "starting_structure": "a calculated one from the Alexandria database"}, "values": {"highest_mode_slope_cm-1_per_GPa": 5.6, "highest_mode_gruneisen_parameter": 1.32, "least_gruneisen_parameter_of_modes_from_50_cm-1": 0.4, "modes": [{"frequency_cm-1": 76, "symmetry": "T1g", "allowed_in": "neither Raman nor infrared", "gruneisen_parameter": 0.4, "slope_cm-1_per_GPa": 0.1, "kinetic_energy_and_motion": "O 100%"}, {"frequency_cm-1": 149, "symmetry": "T2g", "allowed_in": "Raman", "gruneisen_parameter": 2.1, "slope_cm-1_per_GPa": 1.7, "kinetic_energy_and_motion": "Sr 100%"}, {"frequency_cm-1": 164, "symmetry": "T1u", "allowed_in": "infrared", "gruneisen_parameter": 2.9, "slope_cm-1_per_GPa": 2.5, "kinetic_energy_and_motion": "Sr 53%, O 29%"}, {"frequency_cm-1": 301, "symmetry": "T1u", "allowed_in": "infrared", "gruneisen_parameter": 3.9, "slope_cm-1_per_GPa": 6.3, "kinetic_energy_and_motion": "O 46%, V 28%, Cr 26%"}, {"frequency_cm-1": 305, "symmetry": "T2u", "allowed_in": "neither Raman nor infrared", "gruneisen_parameter": 1.02, "slope_cm-1_per_GPa": 1.7, "kinetic_energy_and_motion": "O 100%"}, {"frequency_cm-1": 394, "symmetry": "T1u", "allowed_in": "infrared", "gruneisen_parameter": 1.22, "slope_cm-1_per_GPa": 2.6, "kinetic_energy_and_motion": "Cr 50%, V 49%"}, {"frequency_cm-1": 462, "symmetry": "T2g", "allowed_in": "Raman", "gruneisen_parameter": 0.83, "slope_cm-1_per_GPa": 2.1, "kinetic_energy_and_motion": "O 100%"}, {"frequency_cm-1": 549, "symmetry": "Eg", "allowed_in": "Raman", "gruneisen_parameter": 2.74, "slope_cm-1_per_GPa": 8.1, "kinetic_energy_and_motion": "O 100%; stretches Cr–O and V–O"}, {"frequency_cm-1": 554, "symmetry": "T1u", "allowed_in": "infrared", "gruneisen_parameter": 1.99, "slope_cm-1_per_GPa": 5.9, "kinetic_energy_and_motion": "O 99%; stretches Cr–O and V–O"}, {"frequency_cm-1": 788, "symmetry": "A1g", "allowed_in": "Raman", "gruneisen_parameter": 1.32, "slope_cm-1_per_GPa": 5.6, "kinetic_energy_and_motion": "O 100%; stretches Cr–O and V–O"}], "bulk_modulus_GPa": 185}, "ground_state": {"method": "r²SCAN+U", "program": "dft", "energy_above_hull_meV_per_atom": 50, "magnetic_order": "antiferromagnetic"}, "notes_on_the_results": {"notes": ["A separate calculation of its harmonic spectrum, by frozen waves, found no imaginary mode at its own wavevectors."]}, "run_times": {"this_property": ["r²SCAN+U relaxation in a fixed cell, 5 runs (20 atoms, 245 k-points, spin-polarised): from 12 s (1 step) to 21 s (3 steps) on 16 vCPUs (AMD EPYC), summing to 77 s.", "r²SCAN+U finite-difference Γ-point phonons with their ground state, 3 runs (20 atoms, 96 k-points, spin-polarised): 2.1 to 2.9 min each on 16 vCPUs (Intel Xeon), summing to 7.6 min.", "Together these used 2.4 vCPU-hours."]}}